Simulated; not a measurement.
{"pair": "Y–Lu", "atomic_numbers": [39, 71], "series": ["Short-range repulsion between Y and another atom", "Short-range repulsion between Lu and another atom"], "about": "The energy of two neutral atoms as they're pushed together, over that of the separate atoms in the same method. It sets how an ion scatters and slows in plasma etching, sputtering and implantation. Each value is that of the lowest electronic state found with the nuclei at rest. A real collision can be too fast to stay in that state, and can eject electrons, and in a solid the neighbours change the last few eV.", "method": "All-electron calculations in PySCF, spin-unrestricted, with scalar relativity (spin-free X2C), Gaussian nuclei, density fitting and no spin–orbit coupling. The basis is Dyall's uncontracted all-electron triple-zeta one, to which we added even-tempered diffuse functions, and d and f functions in its gaps. It has no counterpoise correction. Of the functionals, r²SCAN is the main one, and only ωB97M-V has a term for dispersion.", "search": "At each distance r²SCAN searched the spins and the numbers of filled σ, π, δ and φ orbitals, in the like double-zeta basis, with real orbitals and the symmetry C2v. It moved one electron at a time, tried the neighbouring distances' configurations and orbitals, and tried opposite spins on the two atoms. The other methods ranked up to twelve of its configurations within 2 eV of its lowest, in that basis. Its own lowest few and each of theirs were then run in the triple-zeta basis, where each method gives its lowest. They all start from r²SCAN's orbitals, so they can miss a state that it puts higher or lacks, as where Hartree–Fock would part the two spins further, or slide into another of the same symmetry. No solution's stability was tested, so one may be a saddle point, and too high. For each free atom, up to eight within 2 eV were run in every method. A d-block atom was also run from every high-spin filling of its s and d orbitals, and of their hybrids. Under about 100 eV, Hartree–Fock then made a like search of its own for the pair, and gives the lower of its two results. MP2 and CCSD(T) weren't run on that search's states.", "correlated_methods": "CCSD(T) is unrestricted MP2 in the triple-zeta basis, plus the difference between CCSD(T) and MP2 in the double-zeta one, without its highest empty orbitals. For the pair it's the lowest over the configurations that are lowest in r²SCAN, ωB97M-V or MP2. A run with an amplitude over 0.6 has broken down, and isn't counted, for the pair or for an atom. CCSD(T) also needs the same Hartree–Fock determinant in both bases. So under 100 eV it isn't given where a jump in the difference between their MP2 correlation energies suggests otherwise, as at about 0.2% of points. MP2 and CCSD(T) correlate the outer 36 of the 110 electrons, and are given only at distances where a gap still lies between those and the rest. In MP2 tests of four heavy pairs that freeze shallow shells, that raised the repulsion by up to 4% at 20 to 110 eV, and by up to 16% at a few eV.", "formulas": "ZBL, Kr–C and Molière aren't calculations of this pair. They're the general screened Coulomb formulas that simulators of sputtering and implantation use, with the last two on Firsov's screening length, as in SDTrimSP's manual (Mutzke et al., report IPP 2019-02).", "numerical_checks": "A sample of 89 pairs was searched again, about twice as widely. Atoms with open d shells are the hardest to search, and there is one such atom in 39 of those pairs, and two in 14. Of the sample's 1845 distances, the second search was over 0.05 eV lower at 5 (at worst by 0.08 eV, for Mg–La at 2.2 Å, or 4% of its energy of 2.11 eV), and the first at 4 (at worst by 0.12 eV, for Br–Zr at 2 Å, or 7.1% of its energy of -1.67 eV). At 24 test geometries of 12 pairs, a much finer grid, exact integrals on the same density, and dropping fewer nearly dependent functions each moved r²SCAN's repulsion by at most 0.004 eV, and at most 0.7%.", "lab_check": "This sort of pair hasn't been checked against measurements, which we have only for pairs of noble gases. Pairs of noble gases missed our check against 26 curves of 14 pairs, which were fitted to the scattering of fast beams between 1954 and 1974, and mostly come from one review (Leonas, Sov. Phys. Usp. 15, 266 (1973)). At the middles of those curves, from 0.4 to 78 eV, r²SCAN's closest approach is off by a mean 5.4% (the mark was 5%, the signed mean is +3.7% and the worst 13%), CCSD(T)'s by 5.4% and the ZBL formula's by 9.7%. In its changes between pairs, of a mean 0.61 Å, r²SCAN is off by 21% (the mark was a third), with the right sign in 219 of the 222 over 0.1 Å.", "doubts": ["Some of these results are doubtful; see the notes after them."], "free_atoms_in_r²SCAN": {"Y": {"spin": 1, "highest_filled_level_eV": -3.2}, "Lu": {"spin": 1, "highest_filled_level_eV": -2.62}}, "energies_eV": [{"distance_Å": 0.35, "r²SCAN": 9372.5, "LDA": 9354.2, "PBE0": 9367.1, "ωB97M-V": 9372.7, "Hartree–Fock": 9371.2, "ZBL": 10361.8, "Kr–C": 9392.2, "Molière": 10698.7}, {"distance_Å": 0.4, "r²SCAN": 6413.3, "LDA": 6398.2, "PBE0": 6409.8, "ωB97M-V": 6414.8, "Hartree–Fock": 6415.9, "MP2": 6418.5, "CCSD(T)": 6418.5, "ZBL": 7131.6, "Kr–C": 6407.6, "Molière": 7635.0}, {"distance_Å": 0.45, "r²SCAN": 4520.5, "LDA": 4507.8, "PBE0": 4518.2, "ωB97M-V": 4522.4, "Hartree–Fock": 4524.8, "MP2": 4525.1, "CCSD(T)": 4525.7, "ZBL": 5047.5, "Kr–C": 4489.9, "Molière": 5563.8}, {"distance_Å": 0.5, "r²SCAN": 3226.8, "LDA": 3216.2, "PBE0": 3225.1, "ωB97M-V": 3228.5, "Hartree–Fock": 3230.7, "MP2": 3230.6, "CCSD(T)": 3231.3, "ZBL": 3654.2, "Kr–C": 3216.5, "Molière": 4117.3}, {"distance_Å": 0.6, "r²SCAN": 1680.3, "LDA": 1673.3, "PBE0": 1679.4, "ωB97M-V": 1681.7, "Hartree–Fock": 1681.6, "MP2": 1679.1, "CCSD(T)": 1680.6, "ZBL": 2018.7, "Kr–C": 1740.0, "Molière": 2329.7}, {"distance_Å": 0.7, "r²SCAN": 945.4, "LDA": 940.0, "PBE0": 945.2, "ωB97M-V": 947.1, "Hartree–Fock": 948.1, "MP2": 943.5, "CCSD(T)": 945.7, "ZBL": 1175.5, "Kr–C": 992.7, "Molière": 1359.0}, {"distance_Å": 0.8, "r²SCAN": 565.0, "LDA": 560.5, "PBE0": 565.1, "ωB97M-V": 566.8, "Hartree–Fock": 569.4, "MP2": 563.3, "CCSD(T)": 565.9, "ZBL": 712.0, "Kr–C": 588.3, "Molière": 809.9}, {"distance_Å": 0.9, "r²SCAN": 347.6, "LDA": 343.7, "PBE0": 348.0, "ωB97M-V": 349.5, "Hartree–Fock": 353.3, "MP2": 345.7, "CCSD(T)": 348.8, "ZBL": 444.9, "Kr–C": 358.5, "Molière": 490.4}, {"distance_Å": 1.0, "r²SCAN": 217.0, "LDA": 213.5, "PBE0": 217.8, "ωB97M-V": 219.3, "Hartree–Fock": 224.7, "MP2": 214.3, "CCSD(T)": 218.4, "ZBL": 285.4, "Kr–C": 222.9, "Molière": 300.7}, {"distance_Å": 1.1, "r²SCAN": 137.8, "LDA": 134.9, "PBE0": 138.7, "ωB97M-V": 139.9, "Hartree–Fock": 145.7, "MP2": 135.2, "CCSD(T)": 139.3, "ZBL": 187.3, "Kr–C": 140.7, "Molière": 186.2}, {"distance_Å": 1.2, "r²SCAN": 89.35, "LDA": 87.07, "PBE0": 90.24, "ωB97M-V": 91.38, "Hartree–Fock": 96.2, "MP2": 87.3, "CCSD(T)": 91.13, "ZBL": 125.5, "Kr–C": 89.86, "Molière": 116.3}, {"distance_Å": 1.3, "r²SCAN": 58.13, "LDA": 56.11, "PBE0": 58.97, "ωB97M-V": 60.06, "Hartree–Fock": 64.63, "MP2": 56.68, "CCSD(T)": 60.02, "ZBL": 85.61, "Kr–C": 57.91, "Molière": 73.15}, {"distance_Å": 1.4, "r²SCAN": 38.08, "LDA": 36.28, "PBE0": 38.87, "ωB97M-V": 39.93, "Hartree–Fock": 44.16, "MP2": 36.95, "CCSD(T)": 39.91, "ZBL": 59.42, "Kr–C": 37.6, "Molière": 46.28}, {"distance_Å": 1.5, "r²SCAN": 25.0, "LDA": 23.37, "PBE0": 25.71, "ωB97M-V": 26.73, "Hartree–Fock": 30.54, "MP2": 24.17, "CCSD(T)": 26.69, "ZBL": 41.88, "Kr–C": 24.55, "Molière": 29.43}, {"distance_Å": 1.6, "r²SCAN": 16.37, "LDA": 14.91, "PBE0": 17.01, "ωB97M-V": 17.99, "Hartree–Fock": 21.32, "MP2": 15.86, "CCSD(T)": 17.91, "ZBL": 29.93, "Kr–C": 16.12, "Molière": 18.79}, {"distance_Å": 1.8, "r²SCAN": 6.959, "LDA": 5.442, "PBE0": 7.275, "ωB97M-V": 7.848, "Hartree–Fock": 10.42, "MP2": 6.307, "CCSD(T)": 7.816, "ZBL": 15.85, "Kr–C": 7.027, "Molière": 7.755}, {"distance_Å": 2.0, "r²SCAN": 2.459, "LDA": 1.193, "PBE0": 2.649, "ωB97M-V": 3.158, "Hartree–Fock": 5.258, "MP2": 2.02, "CCSD(T)": 3.02, "ZBL": 8.723, "Kr–C": 3.104, "Molière": 3.239}, {"distance_Å": 2.2, "r²SCAN": 0.514, "LDA": -0.477, "PBE0": 0.727, "ωB97M-V": 1.236, "Hartree–Fock": 2.54, "MP2": 0.339, "CCSD(T)": 0.993, "ZBL": 4.945, "Kr–C": 1.386, "Molière": 1.367}, {"distance_Å": 2.4, "r²SCAN": -0.554, "LDA": -1.246, "PBE0": -0.365, "ωB97M-V": 0.255, "Hartree–Fock": 1.04, "MP2": -0.1, "CCSD(T)": 0.036, "ZBL": 2.867, "Kr–C": 0.624, "Molière": 0.582}, {"distance_Å": 2.6, "r²SCAN": -1.151, "LDA": -1.829, "PBE0": -1.038, "ωB97M-V": -0.364, "Hartree–Fock": -0.031, "MP2": -0.322, "CCSD(T)": -0.617, "ZBL": 1.69, "Kr–C": 0.283, "Molière": 0.249}], "closest_approach": {"about": "The turning point of a head-on collision with that energy in the centre-of-mass frame, by interpolating each method's energies.", "values": [{"energy_eV": 1, "distance_Å": {"r²SCAN": 2.136, "LDA": 2.016, "PBE0": 2.163, "ωB97M-V": 2.238, "Hartree–Fock": 2.405, "MP2": 2.091, "CCSD(T)": 2.199, "ZBL": 2.803, "Kr–C": 2.281, "Molière": 2.273}, "formulas'_errors_in_%_of_r²SCAN's_distance": {"ZBL": 31.2, "Kr–C": 6.8, "Molière": 6.4}, "of_the_methods_but_Hartree–Fock": {"spread_in_%_of_r²SCAN's_distance": 10.4, "against_ZBL": "all stop the atoms closer together"}}, {"energy_eV": 3, "distance_Å": {"r²SCAN": 1.965, "LDA": 1.893, "PBE0": 1.977, "ωB97M-V": 2.011, "Hartree–Fock": 2.157, "MP2": 1.936, "CCSD(T)": 2.001, "ZBL": 2.383, "Kr–C": 2.008, "Molière": 2.018}, "formulas'_errors_in_%_of_r²SCAN's_distance": {"ZBL": 21.3, "Kr–C": 2.2, "Molière": 2.7}, "of_the_methods_but_Hartree–Fock": {"spread_in_%_of_r²SCAN's_distance": 6.0, "against_ZBL": "all stop the atoms closer together"}}, {"energy_eV": 10, "distance_Å": {"r²SCAN": 1.717, "LDA": 1.684, "PBE0": 1.727, "ωB97M-V": 1.743, "Hartree–Fock": 1.812, "MP2": 1.703, "CCSD(T)": 1.742, "ZBL": 1.953, "Kr–C": 1.715, "Molière": 1.742}, "formulas'_errors_in_%_of_r²SCAN's_distance": {"ZBL": 13.7, "Kr–C": -0.2, "Molière": 1.5}, "of_the_methods_but_Hartree–Fock": {"spread_in_%_of_r²SCAN's_distance": 3.4, "against_ZBL": "all stop the atoms closer together"}}, {"energy_eV": 30, "distance_Å": {"r²SCAN": 1.457, "LDA": 1.443, "PBE0": 1.463, "ωB97M-V": 1.471, "Hartree–Fock": 1.505, "MP2": 1.449, "CCSD(T)": 1.471, "ZBL": 1.599, "Kr–C": 1.453, "Molière": 1.496}, "formulas'_errors_in_%_of_r²SCAN's_distance": {"ZBL": 9.8, "Kr–C": -0.3, "Molière": 2.7}, "of_the_methods_but_Hartree–Fock": {"spread_in_%_of_r²SCAN's_distance": 1.9, "against_ZBL": "all stop the atoms closer together"}}, {"energy_eV": 100, "distance_Å": {"r²SCAN": 1.174, "LDA": 1.168, "PBE0": 1.176, "ωB97M-V": 1.179, "Hartree–Fock": 1.19, "MP2": 1.169, "CCSD(T)": 1.178, "ZBL": 1.259, "Kr–C": 1.176, "Molière": 1.232}, "formulas'_errors_in_%_of_r²SCAN's_distance": {"ZBL": 7.2, "Kr–C": 0.2, "Molière": 5.0}, "of_the_methods_but_Hartree–Fock": {"spread_in_%_of_r²SCAN's_distance": 0.9, "against_ZBL": "all stop the atoms closer together"}}, {"energy_eV": 300, "distance_Å": {"r²SCAN": 0.931, "LDA": 0.928, "PBE0": 0.931, "ωB97M-V": 0.932, "Hartree–Fock": 0.936, "MP2": 0.929, "CCSD(T)": 0.932, "ZBL": 0.988, "Kr–C": 0.937, "Molière": 1.0}, "formulas'_errors_in_%_of_r²SCAN's_distance": {"ZBL": 6.2, "Kr–C": 0.7, "Molière": 7.5}, "of_the_methods_but_Hartree–Fock": {"spread_in_%_of_r²SCAN's_distance": 0.4, "against_ZBL": "all stop the atoms closer together"}}, {"energy_eV": 1000, "distance_Å": {"r²SCAN": 0.69, "LDA": 0.689, "PBE0": 0.69, "ωB97M-V": 0.69, "Hartree–Fock": 0.69, "MP2": 0.689, "CCSD(T)": 0.69, "ZBL": 0.732, "Kr–C": 0.699, "Molière": 0.759}, "formulas'_errors_in_%_of_r²SCAN's_distance": {"ZBL": 6.1, "Kr–C": 1.3, "Molière": 10.0}, "of_the_methods_but_Hartree–Fock": {"spread_in_%_of_r²SCAN's_distance": 0.2, "against_ZBL": "all stop the atoms closer together"}}, {"energy_eV": 3000, "distance_Å": {"r²SCAN": 0.511, "LDA": 0.51, "PBE0": 0.511, "ωB97M-V": 0.511, "Hartree–Fock": 0.511, "MP2": 0.511, "CCSD(T)": 0.511, "ZBL": 0.532, "Kr–C": 0.511, "Molière": 0.555}, "formulas'_errors_in_%_of_r²SCAN's_distance": {"ZBL": 4.2, "Kr–C": 0.0, "Molière": 8.6}, "of_the_methods_but_Hartree–Fock": {"spread_in_%_of_r²SCAN's_distance": 0.1, "against_ZBL": "all stop the atoms closer together"}}]}, "momentum_transfer_cross_section": {"about": "The classical scattering integral of 1 − cos θ over the impact area, at that energy in the centre-of-mass frame, by our own quadrature. A calculated curve counts only where it's positive, so the pair's attraction is left out. The nuclear stopping is the energy that the moving atom loses to one at rest, integrated over the impact area, and so is that area times half its loss in a head-on collision. It's for the elements' mean masses, and leaves out electronic stopping.", "values": [{"energy_eV": 100, "area_Å²": {"r²SCAN": 4.96, "LDA": 4.91, "PBE0": 4.98, "ωB97M-V": 5.01, "Hartree–Fock": 5.14, "MP2": 4.92, "CCSD(T)": 5.01, "ZBL": 5.73, "Kr–C": 4.93, "Molière": 5.35}, "formulas'_errors_in_%_of_r²SCAN's_area": {"ZBL": 15.7, "Kr–C": -0.5, "Molière": 7.9}, "nuclear_stopping": {"Y on Lu": {"energy_in_the_laboratory_eV": 151, "eV_Å²": {"r²SCAN": 334.0, "ZBL": 386.0}}, "Lu on Y": {"energy_in_the_laboratory_eV": 297, "eV_Å²": {"r²SCAN": 657.0, "ZBL": 760.0}}}}, {"energy_eV": 300, "area_Å²": {"r²SCAN": 3.19, "LDA": 3.17, "PBE0": 3.19, "ωB97M-V": 3.2, "Hartree–Fock": 3.24, "MP2": 3.17, "CCSD(T)": 3.2, "ZBL": 3.6, "Kr–C": 3.22, "Molière": 3.61}, "formulas'_errors_in_%_of_r²SCAN's_area": {"ZBL": 13.0, "Kr–C": 0.9, "Molière": 13.4}, "nuclear_stopping": {"Y on Lu": {"energy_in_the_laboratory_eV": 452, "eV_Å²": {"r²SCAN": 644.0, "ZBL": 728.0}}, "Lu on Y": {"energy_in_the_laboratory_eV": 890, "eV_Å²": {"r²SCAN": 1270.0, "ZBL": 1430.0}}}}, {"energy_eV": 1000, "area_Å²": {"r²SCAN": 1.81, "LDA": 1.81, "PBE0": 1.81, "ωB97M-V": 1.82, "Hartree–Fock": 1.82, "MP2": 1.81, "CCSD(T)": 1.81, "ZBL": 2.03, "Kr–C": 1.85, "Molière": 2.16}, "formulas'_errors_in_%_of_r²SCAN's_area": {"ZBL": 12.2, "Kr–C": 2.1, "Molière": 19.3}, "nuclear_stopping": {"Y on Lu": {"energy_in_the_laboratory_eV": 1508, "eV_Å²": {"r²SCAN": 1220.0, "ZBL": 1370.0}}, "Lu on Y": {"energy_in_the_laboratory_eV": 2968, "eV_Å²": {"r²SCAN": 2410.0, "ZBL": 2700.0}}}}, {"energy_eV": 3000, "area_Å²": {"r²SCAN": 1.01, "LDA": 1.01, "PBE0": 1.01, "ωB97M-V": 1.01, "Hartree–Fock": 1.01, "MP2": 1.01, "CCSD(T)": 1.01, "ZBL": 1.12, "Kr–C": 1.03, "Molière": 1.22}, "formulas'_errors_in_%_of_r²SCAN's_area": {"ZBL": 10.6, "Kr–C": 1.6, "Molière": 20.6}, "nuclear_stopping": {"Y on Lu": {"energy_in_the_laboratory_eV": 4524, "eV_Å²": {"r²SCAN": 2040.0, "ZBL": 2260.0}}, "Lu on Y": {"energy_in_the_laboratory_eV": 8904, "eV_Å²": {"r²SCAN": 4020.0, "ZBL": 4450.0}}}}]}, "electronic_states": {"about": "In r²SCAN. The screening is the energy as a share of the bare nuclei's repulsion. The spin is the excess of electrons with one spin over those with the other, or 2S. Where S² is well over S(S + 1), the determinant mixes several spin states, and its spin needn't be the true ground state's. Other methods' spins are given where their lowest configuration's differs. A dipole is positive if the second atom's end is. The next configuration's energy is over the lowest's, and is given only where one that was run lies within 1 eV. It has to differ in its numbers of σ, π, δ or φ electrons, or of doubly filled orbitals.", "values": [{"distance_Å": 0.35, "screening": 0.0823, "electrons": "40 σ, 46 π, 20 δ, 4 φ", "spin": 2, "S²": 2.01, "highest_filled_level_eV": -3.63, "dipole_D": -1.98, "next_configuration_eV": 0.65, "starts_tried": 18}, {"distance_Å": 0.4, "screening": 0.0643, "electrons": "40 σ, 46 π, 20 δ, 4 φ", "spin": 2, "S²": 2.01, "highest_filled_level_eV": -4.23, "dipole_D": -0.23, "starts_tried": 15}, {"distance_Å": 0.45, "screening": 0.051, "electrons": "40 σ, 46 π, 20 δ, 4 φ", "spin": 2, "S²": 2.01, "highest_filled_level_eV": -4.43, "dipole_D": 2.88, "next_configuration_eV": 0.78, "starts_tried": 16}, {"distance_Å": 0.5, "screening": 0.0405, "electrons": "40 σ, 46 π, 20 δ, 4 φ", "spin": 2, "S²": 2.15, "highest_filled_level_eV": -4.76, "dipole_D": -0.38, "next_configuration_eV": 0.7, "starts_tried": 15}, {"distance_Å": 0.6, "screening": 0.0253, "electrons": "40 σ, 46 π, 20 δ, 4 φ", "spin": 2, "S²": 2.07, "highest_filled_level_eV": -4.69, "dipole_D": -1.88, "next_configuration_eV": 0.55, "starts_tried": 15}, {"distance_Å": 0.7, "screening": 0.0166, "electrons": "40 σ, 46 π, 20 δ, 4 φ", "spin": 2, "S²": 2.02, "highest_filled_level_eV": -4.75, "dipole_D": -2.0, "next_configuration_eV": 0.78, "starts_tried": 15}, {"distance_Å": 0.8, "screening": 0.0113, "electrons": "40 σ, 46 π, 20 δ, 4 φ", "spin": 2, "S²": 2.01, "highest_filled_level_eV": -4.53, "dipole_D": -1.6, "next_configuration_eV": 0.81, "starts_tried": 16}, {"distance_Å": 0.9, "screening": 0.00785, "electrons": "40 σ, 46 π, 20 δ, 4 φ", "spin": 2, "S²": 2.02, "highest_filled_level_eV": -4.21, "dipole_D": -1.29, "next_configuration_eV": 0.14, "starts_tried": 20}, {"distance_Å": 1.0, "screening": 0.00544, "electrons": "42 σ, 44 π, 20 δ, 4 φ", "spin": 0, "S²": 0.0, "highest_filled_level_eV": -4.28, "dipole_D": 0.03, "spin_in_other_methods": {"Hartree–Fock": 2}, "next_configuration_eV": 0.58, "starts_tried": 16}, {"distance_Å": 1.1, "screening": 0.0038, "electrons": "42 σ, 44 π, 20 δ, 4 φ", "spin": 0, "S²": 0.0, "highest_filled_level_eV": -3.87, "dipole_D": -0.16, "next_configuration_eV": 0.58, "starts_tried": 17}, {"distance_Å": 1.2, "screening": 0.00269, "electrons": "42 σ, 45 π, 19 δ, 4 φ", "spin": 2, "S²": 2.01, "highest_filled_level_eV": -3.56, "dipole_D": -0.4, "spin_in_other_methods": {"LDA": 0, "PBE0": 4, "ωB97M-V": 4, "Hartree–Fock": 4, "MP2": 0, "CCSD(T)": 0}, "next_configuration_eV": 0.04, "starts_tried": 22}, {"distance_Å": 1.3, "screening": 0.0019, "electrons": "42 σ, 46 π, 18 δ, 4 φ", "spin": 4, "S²": 6.01, "highest_filled_level_eV": -3.64, "dipole_D": -0.53, "next_configuration_eV": 0.6, "starts_tried": 23}, {"distance_Å": 1.4, "screening": 0.00134, "electrons": "42 σ, 46 π, 18 δ, 4 φ", "spin": 4, "S²": 6.01, "highest_filled_level_eV": -3.34, "dipole_D": -0.54, "next_configuration_eV": 0.68, "starts_tried": 22}, {"distance_Å": 1.5, "screening": 0.00094, "electrons": "42 σ, 46 π, 18 δ, 4 φ", "spin": 4, "S²": 6.01, "highest_filled_level_eV": -2.92, "dipole_D": -0.55, "next_configuration_eV": 0.66, "starts_tried": 24}, {"distance_Å": 1.6, "screening": 0.000657, "electrons": "42 σ, 46 π, 18 δ, 4 φ", "spin": 4, "S²": 6.02, "highest_filled_level_eV": -2.64, "dipole_D": -0.6, "next_configuration_eV": 0.45, "starts_tried": 22}, {"distance_Å": 1.8, "screening": 0.000314, "electrons": "43 σ, 46 π, 17 δ, 4 φ", "spin": 4, "S²": 6.01, "highest_filled_level_eV": -2.87, "dipole_D": -2.45, "spin_in_other_methods": {"LDA": 0, "PBE0": 0, "ωB97M-V": 0, "MP2": 0, "CCSD(T)": 0}, "next_configuration_eV": 0.02, "starts_tried": 22}, {"distance_Å": 2.0, "screening": 0.000123, "electrons": "42 σ, 48 π, 16 δ, 4 φ", "spin": 0, "S²": 0.0, "highest_filled_level_eV": -2.44, "dipole_D": -1.31, "spin_in_other_methods": {"Hartree–Fock": 4}, "next_configuration_eV": 0.05, "starts_tried": 24}, {"distance_Å": 2.2, "screening": 2.83e-05, "electrons": "43 σ, 46 π, 17 δ, 4 φ", "spin": 4, "S²": 6.09, "highest_filled_level_eV": -2.99, "dipole_D": -1.77, "spin_in_other_methods": {"LDA": 0, "PBE0": 0, "ωB97M-V": 0, "MP2": 0, "CCSD(T)": 0}, "next_configuration_eV": 0.02, "starts_tried": 25}, {"distance_Å": 2.4, "screening": -3.33e-05, "electrons": "44 σ, 46 π, 16 δ, 4 φ", "spin": 4, "S²": 6.08, "highest_filled_level_eV": -3.16, "dipole_D": -0.76, "spin_in_other_methods": {"ωB97M-V": 2}, "next_configuration_eV": 0.13, "starts_tried": 22}, {"distance_Å": 2.6, "screening": -7.51e-05, "electrons": "44 σ, 46 π, 16 δ, 4 φ", "spin": 4, "S²": 6.04, "highest_filled_level_eV": -3.28, "dipole_D": -0.63, "spin_in_other_methods": {"Hartree–Fock": 2, "MP2": 2}, "next_configuration_eV": 0.23, "starts_tried": 23}]}, "convergence_with_the_basis": [{"distance_Å": 0.5, "r²SCAN_eV": {"double_zeta": 3251.8, "triple_zeta": 3226.8, "quadruple_zeta": 3221.2}, "triple_over_quadruple_in_%": 0.2}, {"distance_Å": 0.9, "r²SCAN_eV": {"double_zeta": 350.8, "triple_zeta": 347.6, "quadruple_zeta": 345.5}, "triple_over_quadruple_in_%": 0.6}, {"distance_Å": 1.5, "r²SCAN_eV": {"double_zeta": 25.01, "triple_zeta": 25.0, "quadruple_zeta": 24.8}, "triple_over_quadruple_in_%": 0.8}, {"distance_Å": 2.0, "r²SCAN_eV": {"double_zeta": 2.424, "triple_zeta": 2.459, "quadruple_zeta": 2.457}, "triple_over_quadruple_in_%": 0.1}], "against_VASP": {"about": "How close VASP's PAW files can come. These are other runs than those above: r²SCAN without spin and with Fermi smearing of 0.3 eV, for the pair and its atoms, so that both codes treat spin and occupations alike. The values are free energies. VASP had its PBE-made files, a cubic box of 11 Å and the stated cutoff. Its error is against PySCF with all electrons, and includes those of its frozen cores, its overlapping spheres, its cutoff and its box, and that of PySCF's basis. The box's reached 3.5% in tests with Cs, at 3 eV. VASP's error is given as a percentage only where the all-electron repulsion is over 3 eV. A null is a run that didn't converge or finish, as VASP's may not where its spheres overlap far.", "values": [{"distance_Å": 1.1, "all_electrons_eV": 137.9, "VASP_eV": {"Y_sv and Lu_3 at 400 eV": 127.3, "Y_sv and Lu at 400 eV": 181.4, "Y_sv_GW and Lu at 900 eV": 158.9}, "error_in_%": {"Y_sv and Lu_3 at 400 eV": -7.7, "Y_sv and Lu at 400 eV": 31.5, "Y_sv_GW and Lu at 900 eV": 15.2}}, {"distance_Å": 1.2, "all_electrons_eV": 89.29, "VASP_eV": {"Y_sv and Lu_3 at 400 eV": 91.6, "Y_sv and Lu at 400 eV": 117.6, "Y_sv_GW and Lu at 900 eV": 104.3}, "error_in_%": {"Y_sv and Lu_3 at 400 eV": 2.6, "Y_sv and Lu at 400 eV": 31.8, "Y_sv_GW and Lu at 900 eV": 16.8}}, {"distance_Å": 1.3, "all_electrons_eV": 58.6, "VASP_eV": {"Y_sv and Lu_3 at 400 eV": 67.61, "Y_sv and Lu at 400 eV": 87.37, "Y_sv_GW and Lu at 900 eV": 68.09}, "error_in_%": {"Y_sv and Lu_3 at 400 eV": 15.4, "Y_sv and Lu at 400 eV": 49.1, "Y_sv_GW and Lu at 900 eV": 16.2}}, {"distance_Å": 1.4, "all_electrons_eV": 38.71, "VASP_eV": {"Y_sv and Lu_3 at 400 eV": 48.76, "Y_sv and Lu at 400 eV": 63.19, "Y_sv_GW and Lu at 900 eV": 44.21}, "error_in_%": {"Y_sv and Lu_3 at 400 eV": 26.0, "Y_sv and Lu at 400 eV": 63.2, "Y_sv_GW and Lu at 900 eV": 14.2}}, {"distance_Å": 1.5, "all_electrons_eV": 25.56, "VASP_eV": {"Y_sv and Lu_3 at 400 eV": 33.63, "Y_sv and Lu at 400 eV": 39.97, "Y_sv_GW and Lu at 900 eV": 28.53}, "error_in_%": {"Y_sv and Lu_3 at 400 eV": 31.5, "Y_sv and Lu at 400 eV": 56.4, "Y_sv_GW and Lu at 900 eV": 11.6}}, {"distance_Å": 1.6, "all_electrons_eV": 16.76, "VASP_eV": {"Y_sv and Lu_3 at 400 eV": 22.17, "Y_sv and Lu at 400 eV": 24.23, "Y_sv_GW and Lu at 900 eV": 18.31}, "error_in_%": {"Y_sv and Lu_3 at 400 eV": 32.3, "Y_sv and Lu at 400 eV": 44.6, "Y_sv_GW and Lu at 900 eV": 9.3}}, {"distance_Å": 1.8, "all_electrons_eV": 6.807, "VASP_eV": {"Y_sv and Lu_3 at 400 eV": 8.419, "Y_sv and Lu at 400 eV": 8.316, "Y_sv_GW and Lu at 900 eV": 7.3}, "error_in_%": {"Y_sv and Lu_3 at 400 eV": 23.7, "Y_sv and Lu at 400 eV": 22.2, "Y_sv_GW and Lu at 900 eV": 7.3}}, {"distance_Å": 2.0, "all_electrons_eV": 2.336, "VASP_eV": {"Y_sv and Lu_3 at 400 eV": 2.566, "Y_sv and Lu at 400 eV": 2.627, "Y_sv_GW and Lu at 900 eV": 2.519}}, {"distance_Å": 2.2, "all_electrons_eV": 0.362, "VASP_eV": {"Y_sv and Lu_3 at 400 eV": 0.352, "Y_sv and Lu at 400 eV": 0.461, "Y_sv_GW and Lu at 900 eV": 0.429}}, {"distance_Å": 2.4, "all_electrons_eV": -0.56, "VASP_eV": {"Y_sv and Lu_3 at 400 eV": -0.556, "Y_sv and Lu at 400 eV": -0.5, "Y_sv_GW and Lu at 900 eV": -0.519}}]}, "notes_on_the_results": {"doubts": ["At 0.5, 2.6 Å a coupled-cluster amplitude is over 0.25, so one determinant describes the pair poorly, and MP2 and CCSD(T) are less sure there.", "At 1.6, 1.8 Å MP2 is over 1.5 eV and over 10% from CCSD(T), so its second order isn't enough there."]}, "run_times": ["a free atom's levels in PySCF, in r²SCAN and then Hartree–Fock, to choose its frozen core, 2 runs (1 atoms): 4 to 18 s each on 16 vCPUs (AMD EPYC).", "all-electron runs of a free atom in PySCF: a search of its configurations in r²SCAN, and then LDA, PBE0, ωB97M-V, Hartree–Fock, MP2 and CCSD(T), 2 runs (1 atoms): 101 to 193 s each on 16 vCPUs (AMD EPYC).", "all-electron runs of the pair at each distance in PySCF: a search of its configurations in r²SCAN, and then LDA, PBE0, ωB97M-V, Hartree–Fock, MP2 and CCSD(T) (2 atoms): 19,903 s on 32 vCPUs (AMD EPYC).", "a search of the pair's configurations, in all-electron Hartree–Fock in PySCF (2 atoms): 10,514 s on 32 vCPUs (AMD EPYC).", "all-electron runs of a free atom in PySCF, from each high-spin filling of its s and d orbitals: r²SCAN, LDA, PBE0, ωB97M-V, Hartree–Fock, MP2 and CCSD(T), 2 runs (1 atoms): 120 to 280 s each on 16 vCPUs (AMD EPYC).", "all-electron r²SCAN single points without spin in PySCF, of the pair and its atoms (2 atoms): 533 s on 16 vCPUs (AMD EPYC)."]}